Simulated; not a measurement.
{"formula": "Cs2Mn3PuF12", "space_group": "C2/m", "property": "Bader charges", "method": {"name": "r²SCAN+U (U = 1.7 eV on Mn and 1 eV on Pu), with Bader's analysis of the density", "program": "our DFT code", "known_error": "In our tests on over 100 crystals, our DFT code's and VASP's mean charges of an element differed by 0.01 e in the median, and by about 0.3 e at most, in perchlorates, where our DFT code's match a calculation with all the electrons."}, "notes": ["A Bader charge is not an oxidation state: in a salt it's usually smaller, and in an alloy it also counts how the atoms share the space.", "Our own script averages the atoms' charges, and gives any maximum of the density on a bond between two like atoms of a non-metal or metalloid to those atoms.", "Electrons between the atoms, as in an electride, count as an atom's unless the density has a maximum there.", "The values leave out spin–orbit coupling.", "The remaining notes are on the crystal's structure and ground state.", "An order of f orbitals can distort a crystal far more here than it really does.", "r²SCAN+U can choose the wrong magnetic order, or give one to a crystal that really has none."], "caution": "The crystal's structure or ground state is in some doubt; see the notes after the results.", "structure": {"cell": {"a": 13.331, "b": 7.654, "c": 7.726, "beta": 123.93}, "sites": [["Cs", "4i", 0.3724, 0, 0.6748], ["Mn", "2a", 0, 0, 0], ["Mn", "4e", 0.25, 0.25, 0], ["Pu", "2c", 0, 0, 0.5], ["F", "4i", 0.0952, 0, 0.3311], ["F", "4i", 0.3041, 0, 0.0381], ["F", "8j", 0.1019, 0.1921, 0.9957], ["F", "8j", 0.1444, 0.207, 0.6678]], "relaxed_in": "r²SCAN+U (U = 1.7 eV on Mn and 1 eV on Pu)", "starting_structure": "a calculated one from the Alexandria database"}, "values": {"mean_charges_e": {"Cs": 0.95, "Mn": 1.76, "Pu": 2.47, "F": -0.8}, "mean_basin_volumes_Å3": {"Cs": 39.6, "Mn": 9.1, "Pu": 18.4, "F": 16.3}}, "ground_state": {"method": "r²SCAN+U", "program": "our DFT code", "energy_above_hull_meV_per_atom": 44, "magnetic_order": "ferromagnetic", "kind_of_order_is_decided_in_this_method": false}, "notes_on_the_results": {"notes": ["The remaining notes are on the crystal's structure and ground state.", "The crystal's relaxation began in space group R-3m with 18 atoms in the primitive cell, and didn't keep that symmetry.", "The ground state's moments on plutonium are the spins alone, without the orbital moments that spin–orbit coupling brings. The real moments on plutonium, and their order, may be quite different, or they may vanish.", "The magnetic order is undecided, since the lowest states are too close to rank with confidence.", "The ground state's Fermi level lies about 0.6 eV below a gap of about 1.0 eV, with 1 hole between them for every 18 atoms.", "The crystal comes out as a metal with its U, which suits insulators: a U favours moments, and an order of charges or orbitals that would open a gap can be missed."]}, "run_times": {"this_property": ["Our DFT code, r²SCAN+U single point with Bader charges (18 atoms, 320 k-points, spin-polarised): 4.2 min on 16 vCPUs (Intel Xeon)."]}}